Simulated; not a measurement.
{"formula": "PtBr", "space_group": "R-3m", "property": "Bader charges", "method": {"name": "r²SCAN+rVV10, with Bader's analysis of the density", "program": "our DFT code", "known_error": "In our tests on over 100 crystals, our DFT code's and VASP's mean charges of an element differed by 0.01 e in the median, and by about 0.3 e at most, in perchlorates, where our DFT code's match a calculation with all the electrons."}, "notes": ["A Bader charge is not an oxidation state: in a salt it's usually smaller, and in an alloy it also counts how the atoms share the space.", "Our own script averages the atoms' charges, and gives any maximum of the density on a bond between two like atoms of a non-metal or metalloid to those atoms.", "The values leave out spin–orbit coupling."], "caution": "The crystal's structure or ground state is in some doubt; see the notes after the results.", "structure": {"cell": {"a": 3.694, "c": 22.352}, "sites": [["Pt", "6c", 0, 0, 0.1342], ["Br", "6c", 0, 0, 0.4025]], "relaxed_in": "r²SCAN+rVV10", "starting_structure": "a calculated one from the Alexandria database"}, "values": {"mean_charges_e": {"Pt": 0.22, "Br": -0.22}, "mean_basin_volumes_Å3": {"Pt": 17.5, "Br": 26.5}}, "ground_state": {"method": "r²SCAN+rVV10", "program": "our DFT code", "energy_above_hull_meV_per_atom": 0, "magnetic_order": "none"}, "notes_on_the_results": {"notes": ["The remaining notes are on the crystal's structure and ground state.", "In our tests on compounds of Rh, Ir, Pd, Pt or Au with oxygen or a halogen, so narrow a gap in r²SCAN+rVV10 was typically 45 to 65% narrower than HSE06's, which may itself be too wide."]}, "run_times": {"this_property": ["Our DFT code, r²SCAN+rVV10 single point with Bader charges (4 atoms, 400 k-points): 14 s on 4 vCPUs (Intel Xeon)."]}}